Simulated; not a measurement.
{"formula": "In4(P2S6)3", "space_group": "P2_1/c", "property": "relaxed structure and ground state", "method": {"name": "PBE", "program": "VASP 6.6.1", "in_general": "The crystal is relaxed with density functional theory in VASP, a plane-wave PAW code, using PBE, a GGA functional, with spin. DFT starts from a learned potential's guess (PET-MAD or PET-OMat) where that lies near the starting structure, and from the starting structure too where the guess goes far. A few collinear magnetic orders are tried wherever a moment survives, and the relaxation keeps the starting symmetry unless such an order lowers it. All this is at 0 K, for perfectly ordered crystals, without zero-point energy, spin–orbit coupling, a Hubbard U or long-range dispersion forces. VASP gives the energies, forces and stresses, and our own optimiser moves the atoms and the cell, with the stress corrected for the finite cutoff."}, "notes": ["Its formula, as written here, counts as 2 formula units."], "values": {"volume_Å3_per_atom": 26.49, "density_g_per_cm3": 2.74, "formation_energy_eV_per_atom": -0.369, "band_gap_eV": 1.44, "least_direct_gap_eV": 1.44, "magnetic_order": "none"}, "structure": {"cell": {"a": 7.759, "b": 10.692, "c": 18.559, "beta": 105.53}, "sites": [["In", "4e", 0.0007, 0.1482, 0.3242], ["In", "4e", 0.0021, 0.1788, 0.01], ["P", "4e", 0.1497, 0.0083, 0.8519], ["P", "4e", 0.1505, 0.5137, 0.6832], ["P", "4e", 0.1501, 0.004, 0.5136], ["S", "4e", 0.2179, 0.5048, 0.5816], ["S", "4e", 0.2202, 0.5084, 0.9166], ["S", "4e", 0.2174, 0.1734, 0.912], ["S", "4e", 0.2287, 0.0145, 0.7566], ["S", "4e", 0.2224, 0.6558, 0.0779], ["S", "4e", 0.2287, 0.6498, 0.4121], ["S", "4e", 0.2289, 0.6744, 0.7397], ["S", "4e", 0.2318, 0.1443, 0.2426], ["S", "4e", 0.2291, 0.155, 0.5808]], "relaxed_in": "PBE", "starting_structure": "a measured one from the Crystallography Open Database", "before_relaxation": {"space_group": "P2_1/c", "cell": {"a": 6.842, "b": 10.528, "c": 18.266, "beta": 107.67}, "sites": [["In", "4e", 0.0017, 0.1505, 0.3237], ["In", "4e", 0.0024, 0.1801, 0.012], ["P", "4e", 0.1702, 0.008, 0.8538], ["P", "4e", 0.1697, 0.5129, 0.6851], ["P", "4e", 0.1706, 0.0023, 0.5161], ["S", "4e", 0.2454, 0.5045, 0.5837], ["S", "4e", 0.2462, 0.5104, 0.918], ["S", "4e", 0.2476, 0.1735, 0.9162], ["S", "4e", 0.2523, 0.0173, 0.7567], ["S", "4e", 0.2518, 0.6574, 0.0814], ["S", "4e", 0.259, 0.6532, 0.4138], ["S", "4e", 0.2588, 0.674, 0.7457], ["S", "4e", 0.261, 0.149, 0.2445], ["S", "4e", 0.2622, 0.155, 0.5847]]}}, "measured": ["Measured at an unlisted temperature: a = 6.842 Å, b = 10.528 Å, c = 18.266 Å and β = 107.67° (Diehl and Carpentier, Acta Crystallographica B 34, 1097, 1978; COD 2106499). The relaxed volume is 18.3% larger. In the measured cell, the relaxed fractional coordinates put every atom within 0.22 Å of its measured place."], "notes_on_the_results": {"notes": ["Relaxed In₄(P₂S₆)₃ (its formula unit is taken as In₂P₃S₉): space group P2_1/c, 56 atoms in the primitive cell, 26.49 Å³ per atom, 2.74 g/cm³", "Neighbours: In1 and In2 have 6 S at 2.60 to 2.83 Å [InS₆ octahedron, angles 79 to 106°]. P1, P2 and P3 have 3 S at 2.02 to 2.09 Å and 1 P at 2.25 Å. S1, S3 and S5 have 1 P at 2.07 to 2.09 Å and 2 In at 2.69 to 2.83 Å. S2, S4, S6, S7, S8 and S9 have 1 P at 2.02 to 2.03 Å and 1 In at 2.60 to 2.66 Å (P–S–In 99 to 108°). The shortest In–In distance is 3.84 Å.", "The strongest bonds, judged by their lengths, form layers, and the shortest contact between those is S–S at 4.51 Å.", "Formation energy: −0.369 eV per atom, from tetragonal In (space group I4/mmm), black P (space group Cmce; measured enthalpies usually start from red P or else from white P, which lies higher) and orthorhombic S₈ (space group Fddd).", "Magnetism: no moments survive from a start with parallel spins.", "Band gap (PBE): 1.44 eV, direct, at Γ. The valence bands are as high at the zone-boundary point k = (0.5, 0, 0), to within 0.01 eV. Here k is in the reciprocal axes of the conventional cell."]}, "run_times": {"this_calculation": ["The learned potential PET-MAD, first guess at the structure, which DFT may not use (56 atoms): 12 s on 4 vCPUs (Intel Xeon).", "VASP, PBE single point (56 atoms, 4 k-points, spin-polarised, light settings): 5.8 min on 32 vCPUs (Intel Xeon).", "The learned potential PET-OMat, finite-difference Hessian to precondition DFT's relaxation, 3 runs (56 atoms): 28 to 29 s each on 4 vCPUs (AMD EPYC), summing to 86 s.", "VASP, PBE relaxation, 3 runs (56 atoms): from 16 min (4 k-points, 6 steps) to 48 min (16 k-points, 3 steps) on 32 vCPUs, summing to 98 min.", "VASP, PBE single point with band energies (56 atoms, 12 k-points, bands at 43 k-points): 88 min on 32 vCPUs (Intel Xeon).", "Together these used 102 vCPU-hours."]}}